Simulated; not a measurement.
{"formula": "Rb2Y2TiSe6", "space_group": "C2/m", "property": "Bader charges", "method": {"name": "r²SCAN+rVV10, with Bader's analysis of the density", "program": "our DFT code", "known_error": "In our tests on over 100 crystals, our DFT code's and VASP's mean charges of an element differed by 0.01 e in the median, and by about 0.3 e at most, in perchlorates, where our DFT code's match a calculation with all the electrons."}, "notes": ["A Bader charge is not an oxidation state: in a salt it's usually smaller, and in an alloy it also counts how the atoms share the space.", "Our own script averages the atoms' charges, and gives any maximum of the density on a bond between two like atoms of a non-metal or metalloid to those atoms."], "caution": "The crystal's structure or ground state is in some doubt; see the notes after the results.", "values": {"mean_charges_e": {"Rb": 0.81, "Y": 1.95, "Ti": 1.8, "Se": -1.22}, "mean_basin_volumes_Å3": {"Rb": 28.8, "Y": 15.0, "Ti": 10.0, "Se": 37.2}}, "structure": {"cell": {"a": 6.951, "b": 11.935, "c": 8.392, "beta": 106.99}, "sites": [["Rb", "4g", 0, 0.1737, 0], ["Y", "4h", 0, 0.3328, 0.5], ["Ti", "2c", 0, 0, 0.5], ["Se", "4i", 0.24, 0, 0.3116], ["Se", "8j", 0.2222, 0.1527, 0.6904]], "relaxed_in": "r²SCAN+rVV10", "starting_structure": "a calculated one from the Alexandria database"}, "ground_state": {"method": "r²SCAN+rVV10", "program": "our DFT code", "energy_above_hull_meV_per_atom": 49, "magnetic_order": "none"}, "notes_on_the_results": {"notes": ["The basins leave out 4% of the cell, where the density is under 0.001 electrons per bohr³.", "The remaining notes are on the crystal's structure and ground state.", "At its size, the gap in r²SCAN+rVV10 is typically 20 to 40% too narrow, by our tests, and can be under half the real one."]}, "run_times": {"this_property": ["Our DFT code, r²SCAN+rVV10 single point with Bader charges (11 atoms, 135 k-points): 8 s on 16 vCPUs (AMD EPYC)."]}}